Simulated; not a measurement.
{"formula": "C19H16N2O", "space_group": "P-1", "property": "orbital make-up of the electronic states", "method": {"name": "r²SCAN+rVV10, with Löwdin's projections of the states", "program": "our DFT code", "known_error": "In our tests on 61 crystals, our DFT code and VASP agreed within 0.05 eV on a centre and 1 point on a share nine times in ten, but another choice of orbitals often changes a share by 10 to 60% of itself, and typically moves a centre by 0.1 eV, or by 0.3 for an early metal's d and 0.7 for a metal's p."}, "notes": ["Our DFT code projects the states on free atoms' orbitals, made orthogonal by Löwdin's method, and our own script averages over energy, so counts and shares are approximate.", "A shell's centre is the mean energy of the middle 80% of its filled states, over all its element's atoms, and its marks are the means around their 10% and 90% points. Its count includes its share of the bonds, so a formally empty shell has one too.", "Energies are from the valence-band top, and states are counted down to −12 eV. A shell may have gaps between its marks, so its centre is a mean and needn't be a level. Weight in a distant band can pull a mark far out, and the centre too.", "The shares of the highest filled and the lowest empty state are means over any states that are degenerate with them. Those within 0.3 eV can differ, since a flatter band nearby can outweigh that state.", "The rest of the states lies in shells that aren't named, such as most elements' outer s, or in no orbital, as between the atoms.", "The remaining notes are on the crystal's structure and ground state.", "In a crystal of molecules, the gap in r²SCAN+rVV10 was typically 35 to 45% narrower than by G₀W₀ in our tests."], "caution": "Some of these results are doubtful; see the notes after them.", "values": {"filled_shells": {"C 2p": {"electrons_per_atom": 2.8, "centre_eV": -5.06, "lower_mark_eV": -9.7, "upper_mark_eV": -1.4}, "H 1s": {"electrons_per_atom": 0.7, "centre_eV": -5.75, "lower_mark_eV": -10.2, "upper_mark_eV": -3.0}, "O 2p": {"electrons_per_atom": 4.6, "centre_eV": -3.73, "lower_mark_eV": -7.1, "upper_mark_eV": -1.3}, "N 2p": {"electrons_per_atom": 3.4, "centre_eV": -4.73, "lower_mark_eV": -9.9, "upper_mark_eV": -2.1}}, "shares_within_0.3_eV_of_the_valence_band_top_percent": {"C 2p": 79, "N 2p": 13, "O 2p": 5, "H 1s": 1, "the rest": 2}, "shares_within_0.3_eV_of_the_conduction_band_bottom_percent": {"C 2p": 83, "O 2p": 10, "N 2p": 2, "H 1s": 1, "the rest": 4}, "shares_of_the_highest_filled_state_percent": {"C 2p": 81, "N 2p": 12, "O 2p": 4, "the rest": 2}, "shares_of_the_lowest_empty_state_percent": {"C 2p": 83, "O 2p": 9, "N 2p": 2, "H 1s": 1, "the rest": 5}}, "structure": {"cell": {"a": 7.893, "b": 8.667, "c": 10.871, "alpha": 107.45, "beta": 93.32, "gamma": 93.97}, "sites": [["C", "2i", 0.0346, 0.4219, 0.1157], ["C", "2i", 0.0485, 0.6309, 0.3723], ["C", "2i", 0.0475, 0.7059, 0.5053], ["C", "2i", 0.1109, 0.3921, 0.718], ["C", "2i", 0.114, 0.2474, 0.4308], ["C", "2i", 0.1158, 0.2515, 0.7681], ["C", "2i", 0.1866, 0.4862, 0.1793], ["C", "2i", 0.1985, 0.5818, 0.3145], ["C", "2i", 0.1861, 0.0976, 0.4532], ["C", "2i", 0.2038, 0.7359, 0.5798], ["C", "2i", 0.2074, 0.8913, 0.9733], ["C", "2i", 0.2475, 0.046, 0.0586], ["C", "2i", 0.2782, 0.6033, 0.8869], ["C", "2i", 0.2971, 0.7635, 0.987], ["C", "2i", 0.3527, 0.6153, 0.3915], ["C", "2i", 0.3543, 0.693, 0.5233], ["C", "2i", 0.3736, 0.0732, 0.159], ["C", "2i", 0.4248, 0.791, 0.0878], ["C", "2i", 0.461, 0.9453, 0.1747], ["H", "2i", 0.0199, 0.339, 0.0184], ["H", "2i", 0.088, 0.2249, 0.3267], ["H", "2i", 0.0944, -0.0086, 0.416], ["H", "2i", 0.1121, 0.8735, 0.8933], ["H", "2i", 0.1833, 0.1459, 0.0439], ["H", "2i", 0.2065, 0.7961, 0.6831], ["H", "2i", 0.2105, 0.3516, 0.4632], ["H", "2i", 0.2192, 0.1129, 0.5553], ["H", "2i", 0.226, 0.3985, 0.6682], ["H", "2i", 0.3024, 0.4559, 0.1322], ["H", "2i", 0.3009, 0.0707, 0.4026], ["H", "2i", 0.4052, 0.1959, 0.2232], ["H", "2i", 0.4683, 0.5775, 0.3466], ["H", "2i", 0.4741, 0.7188, 0.5828], ["H", "2i", 0.4395, 0.0338, 0.7476], ["H", "2i", 0.4956, 0.6914, 0.0963], ["O", "2i", 0.4014, 0.5272, 0.8514], ["N", "2i", 0.1112, 0.1406, 0.8062], ["N", "2i", 0.1173, 0.5408, 0.8272]], "relaxed_in": "r²SCAN+rVV10", "starting_structure": "a measured one from the Crystallography Open Database"}, "ground_state": {"method": "r²SCAN+rVV10", "program": "our DFT code", "energy_above_hull_meV_per_atom": 200, "magnetic_order": "none"}, "notes_on_the_results": {"notes": ["What a shell has below the lowest energy that is counted, as in the 2s bands of N, O and F, is left out, so its count can be short. That limit may run through a band here, so the marks and centres of H 1s may depend on it.", "The remaining notes are on the crystal's structure and ground state.", "Its volume ends 7% smaller than in the measured structure from which it began. The calculation leaves out thermal and zero-point expansion."]}, "run_times": {"this_property": ["Our DFT code, r²SCAN+rVV10 single point with density of states (76 atoms, 36 k-points, 294-point k-mesh for the density of states): 4.2 min on 16 vCPUs (Intel Xeon)."]}}